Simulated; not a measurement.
{"formula": "K5AgO2S", "space_group": "P4/mmm", "property": "point defect", "of": {"defect": "Ag vacancy"}, "method": {"name": "HSE06 supercell at one k-point, with the atoms held where r²SCAN+rVV10 left them after a search in PBEsol, and corrected for its size", "program": "VASP 6.6.1, with our DFT code for the band gap and the permittivities, and pydefect 0.10.1 for the correction"}, "notes": ["Charges from +3 to −1 were calculated, in a supercell of 54 atoms whose images lie 11.6 Å apart. There, at one mean-value k-point, away from Γ, VASP relaxed 14 defect structures with PBEsol, and then, with r²SCAN+rVV10, the best at each charge that the defect held. A relaxation stops, often at its first step in the second functional, once it is predicted to gain under 4 meV more in the first or 8 meV in the second, and that gain is counted. One that runs out of steps may have up to 50 meV left. The size correction (after Kumagai and Oba) uses a static permittivity of 7.2 to 8.4 by axis.", "The remaining notes are on the crystal's structure and ground state.", "r²SCAN+rVV10 puts Cu's and Ag's filled d levels too high, so such a compound's gap is typically 0.6 to 1.1 eV too narrow, and can close."], "caution": "Some of these results are doubtful; see the notes after them.", "values": {"stable_charges": null, "transition_levels": null}, "structure": {"cell": {"a": 5.166, "c": 9.114}, "sites": [["K", "1a", 0, 0, 0], ["K", "4i", 0, 0.5, 0.2394], ["Ag", "1b", 0, 0, 0.5], ["O", "2g", 0, 0, 0.2803], ["S", "1c", 0.5, 0.5, 0]], "relaxed_in": "r²SCAN+rVV10", "starting_structure": "a calculated one from the Open Quantum Materials Database"}, "ground_state": {"method": "r²SCAN+rVV10", "program": "our DFT code", "energy_above_hull_meV_per_atom": 33, "magnetic_order": "none"}, "notes_on_the_results": {"notes": ["VASP then ran HSE06 on four of the defect's structures and on the perfect cell, with the atoms held. Those are the states that were stable in r²SCAN or might become so, and the hybrid hasn't tested any other charge. The valence-band top is the perfect cell's highest level, moved by r²SCAN's step from its k-point to the true top, and the gap of 2.9 eV is HSE06's by our DFT code.", "Its levels in HSE06 aren't settled, since not every run finished soundly.", "Counting from the valence-band top, the study from r²SCAN+rVV10's energies, in the same gap, has (+1/0) at 0.87 eV; (0/−1) at 1.59 eV.", "These further numbers aren't settled. By HSE06's own states, at +1 and −1, (+1/−1) lies 1.43 eV above the valence-band top."], "on_the_method": {"known_error": "This sort of defect wasn't checked systematically, but donors' levels deeper than 0.1 eV were 0.3 eV from measured ones on average, and anion vacancies' 0.5 eV."}}, "run_times": {"this_property": ["Our DFT code, r²SCAN single point, 2 runs (9 atoms): 5 s (75 k-points) and 7 s (150 k-points) on 4 vCPUs.", "Our DFT code, r²SCAN single point with band energies, 3 runs (9 atoms): from 5 s (75 k-points, bands at 22 k-points) to 15 s (75 k-points, bands at 45 k-points) on 4 vCPUs (Intel Xeon), summing to 34 s.", "Our DFT code, HSE06 single point with band energies (9 atoms, 75 k-points, bands at 3 k-points): 51 s on 16 vCPUs (Intel Xeon).", "Our DFT code, r²SCAN DFPT Γ-point phonons, permittivity and Born charges with their ground state (9 atoms, 64 k-points, further k-points of its own for the field's response): 59 s on 4 vCPUs (Intel Xeon Platinum 8488C).", "pydefect, finite-size charge corrections, 16 runs: 2 to 4 s each on 4 vCPUs (AMD EPYC), summing to 44 s.", "Its runs, timed or not, include those on the perfect crystal, and the semilocal search for the defect's structures."]}}